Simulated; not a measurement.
{"material": "CuSn with Co on 5 of 10 Cu sites and Zn on 5 of 10 Sn sites", "family": "alloyed compounds of solder joints and wire bonds", "design": {"compound": "CuSn", "pad_additive": "Co", "pad_percent": 50, "solder_additive": "Zn", "solder_percent": 50}, "method": "r²SCAN with PAW at 550 eV and 0.25 eV of Methfessel–Paxton smearing, on a k-mesh that stands for a block about 54 Å wide (80 Å for cells of up to eight atoms). The cell and atoms are relaxed within their starting symmetry, from a measured structure or a listed one that a learned potential may have relaxed. Additives sit where the learned potential PET-MAD, by relaxing candidates, finds them lowest. The elements and rivals were relaxed beforehand in the same way. Where a crystal has no moments and its bands overlap by under 0.4 eV, its gap is given too, in r²SCAN and HSE06, without spin–orbit coupling.", "check_against_measurements": {"summary": "For plain compounds the change of volume passed its check against diffraction, where differences between two missed by 1.6 percentage points (root mean square, 106 crystals), or 2.1 for those of Fe and Co (19). So did an additive's effect on it in alloys without Fe or Co, missing by 0.8 in 10 series. The heat was compared with calorimetry on 52 crystals, and on 11 additions, whose effects it missed by 3.7 kJ for each mole of atoms, against a bar of 2.5, and the energy above rivals is unchecked.", "properties": {"change of volume": {"bar": "missed, with an error in an additive's effect of 1.01 percentage points in alloys with Fe or Co, the only ones that missed, against a bar of 1 and 1.7 for predicting no change", "least_change_taken_as_resolved": "2.2 percentage points"}, "heat of reaction": {"bar": "missed, with an error in a change of 11 kJ for each mole of atoms, against a bar of 8 and 27 for predicting no change", "least_change_taken_as_resolved": "11.1 kJ/mol of atoms"}}}, "no_result": "The electrons did not reach self-consistency.", "run_times": ["search of arrangements with the learned potential PET-MAD (20 atoms): 200 s on 16 vCPUs (AMD EPYC).", "a step, with no result: 3,708 s on 16 vCPUs (Intel Xeon)."]}